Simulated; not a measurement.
{"formula": "PNF2", "space_group": "Cmc2_1", "property": "point defect", "of": {"defect": "Si on N's site"}, "method": {"name": "r²SCAN+rVV10 supercell at one k-point, searched from several starting structures in PBEsol, corrected for its size, and set against HSE06's band edges", "program": "VASP 6.6.1, with our DFT code for the band edges and the permittivity, and pydefect 0.10.1 for the correction", "known_error": "Twenty-four acceptors' levels were 0.26 eV from measured ones on average, and mostly too deep; formation energies were 0.5 eV off for Schottky and Frenkel pairs, nearly all in halides, and a like calculation of neutral oxygen vacancies was 0.8 eV off."}, "notes": ["Charges from +3 to −1 were calculated, in a supercell of 64 atoms whose images lie 9.8 Å apart. There, at one mean-value k-point, away from Γ, VASP relaxed 16 defect structures with PBEsol, and then, with r²SCAN+rVV10, the best at each charge that the defect held. A relaxation stops, often at its first step in the second functional, once it is predicted to gain under 4 meV more in the first or 8 meV in the second, and that gain is counted. One that runs out of steps may have up to 50 meV left. The size correction (after Kumagai and Oba) uses a static permittivity of 2.6 to 4.9 by axis.", "Only the nearest neighbours are listed, so longer bonds may be left out.", "The remaining notes are on the crystal's structure and ground state.", "The gap of a halide in r²SCAN+rVV10 is typically 25 to 35% too narrow, by our tests."], "caution": "Some of these results are doubtful; see the notes after them.", "values": {"stable_charges": null, "transition_levels": null, "formation_energy_with_fermi_level_at_valence_band_top_eV": null, "formation_energy_with_fermi_level_in_mid_gap_eV": null}, "structure": {"cell": {"a": 8.373, "b": 5.143, "c": 4.907}, "sites": [["P", "4a", 0, 0.144, 0], ["N", "4a", 0, 0.0999, 0.3135], ["F", "8b", 0.1399, 0.3279, 0.9304]], "relaxed_in": "r²SCAN+rVV10", "starting_structure": "a calculated one from the Materials Project"}, "ground_state": {"method": "r²SCAN+rVV10", "program": "our DFT code", "energy_above_hull_meV_per_atom": 0, "magnetic_order": "none"}, "notes_on_the_results": {"notes": ["The band edges are HSE06's, by our DFT code, 7.7 eV apart. Aligned by the mean electrostatic potential, HSE06's valence-band top lies 0.71 eV below r²SCAN+rVV10's, and its conduction-band bottom 0.42 eV above r²SCAN+rVV10's, whose gap is 6.52 eV with the supercell's settings. Unless it is said below, a deep level stays put while those edges move, so its depth changes by that edge's shift.", "The defect's levels aren't settled, since at a charge of +2 the whole cell rearranged. Started from the same rearrangement, the perfect supercell gains nothing that matters in PBEsol, so the rearrangement is the defect's own, and reaches too far for this cell.", "The study goes on without counting those runs of the defect, so none of the numbers below is settled. As the Fermi level rises through the gap, the defect's charge goes from +3 to +2, then +1, then 0, then −1. (+3/+2) lies 0.75 eV above the valence-band top and 6.91 eV below the conduction-band bottom. (+2/+1) lies 1.03 eV above the valence-band top and 6.63 eV below the conduction-band bottom. (+1/0) lies 2.13 eV above the valence-band top and 5.53 eV below the conduction-band bottom. (0/−1) lies 5.01 eV above the valence-band top and 2.65 eV below the conduction-band bottom. A missing state could only deepen the acceptor level.", "At a charge of −1, it has 2 P at 2.12 Å, where N had 2 P at 1.55 Å, and lies 1.0 Å off the site, and 3 F atoms have moved 0.6 to 0.8 Å off their sites. At a charge of 0, with one unpaired electron and 69% of the atoms' spin on one Si, it has 2 P at 2.21 Å, where N had 2 P at 1.55 Å, and lies 1.4 Å off the site, and 3 F atoms have moved 1.0 to 1.2 Å off their sites. At a charge of +1, it has 1 F at 2.07 Å and 2 P at 2.29 Å, where N had 2 P at 1.55 Å, and lies 1.1 Å off the site. At a charge of +2, with one unpaired electron and 60% of the atoms' spin on one Si, it has 1 F at 1.62 Å, where N had 2 P at 1.55 Å (of which 2 P are now 2.25 Å away), and lies 1.0 Å off the site. At a charge of +3, it has 2 F at 1.58 Å, where N had 2 P at 1.55 Å (of which 2 P are now 2.21 to 2.26 Å away), and lies 1.2 Å off the site, and one F atom has moved 1.3 Å towards the defect's site.", "Formation energy, not settled: 6.82 eV with the Fermi level in mid-gap (2.91 eV at the valence-band top and 4.17 eV at the conduction-band bottom), under the conditions of growth that favour the defect most, with chemical potentials, counted from the elements at 0 K, of −3.35 eV for Si and −1.03 eV for N, in equilibrium with N₂ gas at 1000 K and 1 bar, elemental P and solid SiF₄ from the Materials Project.", "At a charge of −1 the defect can capture a hole from the valence-band top, which frees 5.01 eV. Its luminescence isn't settled, since its levels aren't, so these numbers are only for information. The atoms then move, by 8.1 amu^½ Å in mass-weighted distance, and give 0.88 eV to phonons, so the emission peaks at 4.14 eV. Of that relaxation, 0.30 eV is the correction for the cell's size, mostly for the ions' polarisation beyond it. The motion and its forces are only those within the cell. By the forces that set off that motion, the phonons' mean energy is 88 meV, and so the Huang–Rhys factor is 9.9. That makes the band 0.65 eV wide at half its height in the cold, and 0.68 eV at 300 K. The two states' parabolas cross 4.9 eV up, which is the classical barrier to capture without light. Any error in HSE06's gap passes into these energies.", "At a charge of +3 and +2 at least one starting structure didn't settle, or rearranged the whole cell, and is left out.", "These further numbers aren't settled. Another state at a charge of +2 isn't counted, since the whole cell rearranged. If it is counted, then by r²SCAN+rVV10's own states, at +3, +2, +1, 0 and −1, (+3/+2) lies 0.39 eV above the valence-band top, and (+2/+1) lies 1.38 eV above the valence-band top."]}, "run_times": {"this_property": ["Our DFT code, r²SCAN single point, 2 runs (8 atoms): 6 s (96 k-points) and 10 s (392 k-points) on 4 vCPUs (AMD EPYC).", "Our DFT code, r²SCAN single point with band energies, 2 runs (8 atoms, 96 k-points): 6 s (bands at 12 k-points) and 12 s (bands at 113 k-points) on 4 vCPUs (AMD EPYC).", "Our DFT code, HSE06 single point with band energies (8 atoms, 64 k-points, bands at 3 k-points): 26 s on 16 vCPUs (AMD EPYC).", "Our DFT code, r²SCAN single point with band energies (8 atoms, 180 k-points, bands at 4 k-points): 5 s on 4 vCPUs (AMD EPYC).", "Our DFT code, r²SCAN DFPT Γ-point phonons, permittivity and Born charges with their ground state (8 atoms, 96 k-points, further k-points of its own for the field's response): 13 s on 16 vCPUs (AMD EPYC).", "pydefect, finite-size charge corrections, 18 runs: 2 to 3 s each on 4 vCPUs (AMD EPYC), summing to 39 s.", "Its runs, timed or not, include those on the perfect crystal, and any on an element, but not those behind its hull of competing phases."]}}